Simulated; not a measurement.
{"film": "amorphous In–Ga–Zn oxide (In:Ga:Zn = 2:1:2)", "defect": "two H in an oxygen vacancy", "method": "Plane-wave PAW DFT in VASP 6.6.1, with the potentials In_d, Ga_d_GW, Zn, O and H, at 450 eV, in a periodic amorphous cell of about 72 metal atoms, made self-consistent at the one k-point (¼, ¼, ¼). Each run begins with a rough one in PBEsol, which in a charged cell gives a BRMIX warning, as it starts from neutral atoms. Every run is a single point at a structure that r²SCAN relaxed in our DFT code, in a cell that a learned potential had quenched. A defect's structure is a minimum from a search about one site. It needn't be the lowest there, nor its charge the stable one. The cell has one defect for about 100 O, and a uniform background cancels any charge. Its O are matched to the perfect film's by the least movement, which also names any vacant site, and a distance from the defect is from the nearest of that site and its H. r²SCAN and LAK are meta-GGAs, and HSE06 is a screened hybrid. A quadrupole coupling, as NMR sees it, is C_Q = eQV_zz/h, where V_zz is the largest principal value in size of the electric field gradient at the nucleus, with the atoms at rest and no spin. η is that tensor's asymmetry, from 0 to 1, and near 1 the sign of C_Q means little. Q is 2.85783 for ²H, −25.58 for ¹⁷O, 772 for ¹¹⁵In, 107 for ⁷¹Ga and 122 for ⁶⁷Zn, in mb (Pyykkö, Mol. Phys. 116, 1328, 2018), the last good to 8%. The cores are frozen, so their polarisation is left out. The atoms described are any H, any hydroxyl's O, the nearest metal to any H on metal and, where electrons are trapped, the nearby metal or pair of metals whose spheres gain most s electrons in r²SCAN. Beside an H, those must also match the metals that hold the electrons in our DFT code. If that leaves no O or no metal, the most changed one is added, which is that within 4 Å whose 1s level the defect moves most, up or down. In, Ga and Zn count as bonded to O within 2.65, 2.35 and 2.5 Å, and to H within 2.45, 2.2 and 2.25, and H to O within 1.3. Sites with no such form, which can be most of them, give no value. Two sites that lead to one form count once, and a quantity is over those that have it in all its methods.", "film's_making": "The film is modelled by 7 cubic, periodic and stoichiometric cells of 161 atoms, with no surface and no hydrogen of their own. A learned potential cooled each from a melt, at 10 K/ps from 1,900 to 700 K, at no pressure. 1 more of this film's cells was dropped for beginning to crystallise. r²SCAN relaxed the cells to zero pressure, though a cube keeps a shear stress of about 1 GPa, and aged them: it put a vacancy (neutral, and +2) or a proton at each O, or a hydride beside each metal atom, relaxed, undid that and relaxed again, and kept any form that was over 0.04 eV lower with no O–O or metal–metal bond. A wider search can still find lower ones. A sputtered or ALD film isn't made so, and its structure may differ.", "known_errors": "Against PySCF's r²SCAN with all electrons in 11 small molecules, the gradients at In, Ga and Zn were on average 10 to 12% too small with the usual potentials, and 2 to 4% with semicore ones, which free the next s and p shells. With either they were about 4% too small at O, and 3% too large at H. In four cells of amorphous InGaZnO₄, semicore potentials raised In's by 10%, Ga's by 9% and Zn's by 4%. No value here is corrected for that. In five defects' cells with the usual potentials, a cutoff of 600 eV or four k-points moved an element's in r²SCAN by under 1% on average. No larger cell was tried, and no second code has repeated a film.", "lab_check": "Against seven measured couplings of Zn, Ga and O in crystalline oxides and hydroxides, r²SCAN's median miss was 20%, which misses our bar of 15%, LAK's 20% and HSE06's 18%. r²SCAN's were 20 to 26% too small at three Ga, 43% at the one Zn, and up to 17% too large at three O. With semicore potentials, which we tried afterwards, its median miss was 18%. We found none at In or H, or in a film.", "summary_of": "Quadrupole couplings", "density_g/cm³": 6.03, "cells": 7, "the size of ²H's C_Q at a hydroxyl's H at charge +2, in MHz": {"values": 7, "how_many_of_those_are_of_a_form_that": {"relaxes to another structure in HSE06": 2, "leaves a lasting rearrangement of the film": 1}, "mean": {"r²SCAN": 0.221, "LAK": 0.22, "HSE06": 0.222}, "standard_deviation": {"r²SCAN": 0.044, "LAK": 0.046, "HSE06": 0.044}, "least": {"r²SCAN": 0.153, "LAK": 0.149, "HSE06": 0.153}, "most": {"r²SCAN": 0.274, "LAK": 0.274, "HSE06": 0.275}}, "the size of ²H's C_Q at an H on metal at charge +2, in MHz": {"values": 7, "how_many_of_those_are_of_a_form_that": {"relaxes to another structure in HSE06": 2, "leaves a lasting rearrangement of the film": 1}, "mean": {"r²SCAN": 0.055, "LAK": 0.057, "HSE06": 0.056}, "standard_deviation": {"r²SCAN": 0.017, "LAK": 0.018, "HSE06": 0.017}, "least": {"r²SCAN": 0.029, "LAK": 0.031, "HSE06": 0.031}, "most": {"r²SCAN": 0.075, "LAK": 0.078, "HSE06": 0.076}}, "the size of ²H's C_Q at an H on metal at charge 0, in MHz": {"values": 14, "how_many_of_those_are_of_a_form_that": {"leaves a lasting rearrangement of the film": 6}, "mean": {"r²SCAN": 0.06, "LAK": 0.062, "HSE06": 0.062}, "standard_deviation": {"r²SCAN": 0.016, "LAK": 0.016, "HSE06": 0.016}, "least": {"r²SCAN": 0.027, "LAK": 0.028, "HSE06": 0.028}, "most": {"r²SCAN": 0.087, "LAK": 0.09, "HSE06": 0.087}}, "the size of ¹¹⁵In's C_Q at the nearest metal to an H on metal at charge 0, in MHz": {"values": 7, "how_many_of_those_are_of_a_form_that": {"leaves a lasting rearrangement of the film": 2}, "mean": {"r²SCAN": 282, "LAK": 281, "HSE06": 296}, "standard_deviation": {"r²SCAN": 133, "LAK": 131, "HSE06": 139}, "least": {"r²SCAN": 113, "LAK": 113, "HSE06": 122}, "most": {"r²SCAN": 471, "LAK": 465, "HSE06": 493}}, "the size of ¹⁷O's C_Q at a hydroxyl's O at charge +2, in MHz": {"values": 7, "how_many_of_those_are_of_a_form_that": {"relaxes to another structure in HSE06": 2, "leaves a lasting rearrangement of the film": 1}, "mean": {"r²SCAN": 5.02, "LAK": 5.16, "HSE06": 5.12}, "standard_deviation": {"r²SCAN": 1.08, "LAK": 1.02, "HSE06": 1.11}, "least": {"r²SCAN": 3.42, "LAK": 3.58, "HSE06": 3.47}, "most": {"r²SCAN": 6.44, "LAK": 6.4, "HSE06": 6.57}}, "the size of ¹⁷O's C_Q at the most changed O within 4 Å at charge 0, in MHz": {"values": 7, "how_many_of_those_are_of_a_form_that": {"leaves a lasting rearrangement of the film": 3}, "mean": {"r²SCAN": 3.0, "LAK": 2.8, "HSE06": 3.13}, "standard_deviation": {"r²SCAN": 0.51, "LAK": 0.42, "HSE06": 0.58}, "least": {"r²SCAN": 2.23, "LAK": 2.14, "HSE06": 2.25}, "most": {"r²SCAN": 3.69, "LAK": 3.33, "HSE06": 3.95}}, "the size of ⁶⁷Zn's C_Q at the nearest metal to an H on metal at charge 0, in MHz": {"values": 4, "how_many_of_those_are_of_a_form_that": {"leaves a lasting rearrangement of the film": 3}, "mean": {"r²SCAN": 23.2, "LAK": 23.6, "HSE06": 23.7}, "standard_deviation": {"r²SCAN": 7.9, "LAK": 8.2, "HSE06": 7.9}, "least": {"r²SCAN": 12.1, "LAK": 12.2, "HSE06": 12.7}, "most": {"r²SCAN": 30.5, "LAK": 31.1, "HSE06": 31.1}}}